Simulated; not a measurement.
{"formula": "Y3Pt2Sn3", "space_group": "P-62m", "property": "Mössbauer parameters", "of": {"nucleus": "119Sn"}, "method": {"name": "r²SCAN", "program": "dft", "known_error": "In our tests its isomer shifts missed 27 measured ones by 0.12 mm/s on average, and its splittings were typically a quarter off, and too large for tin(II)."}, "notes": ["The parameters are for atoms at rest. Velocities are for the γ ray of 23.87 keV. The splitting has the sign of eQVzz, for the excited level's tabulated quadrupole moment Q of −132 mb (Stone, IAEA, INDC(NDS)-0833, 2021).", "The isomer shift is against CaSnO₃ or SnO₂, from the density at the nucleus by a straight line that is fitted to the measured shifts of 27 sites. How well it ranks similar crystals hasn't been tested.", "Spin–orbit coupling is left out, which can move the gradients at and beside Pt and Sn. In our tests it moved some heavy elements' by next to nothing, and Bi's in Bi₂Se₃ by over half."], "structure": {"cell": {"a": 7.6, "c": 3.754}, "sites": [["Y", "3f", 0.4037, 0, 0], ["Pt", "2d", "1/3", "2/3", 0.5], ["Sn", "3g", 0.7508, 0, 0.5]], "relaxed_in": "r²SCAN", "starting_structure": "a calculated one from the Alexandria database"}, "values": {"sites": {"Sn": {"isomer_shift_mm_per_s": 2.02, "quadrupole_splitting_mm_per_s": 0.79, "Vzz_1e21_V_per_m2": -9.17, "asymmetry": 0.52, "Vzz_axis": "at right angles to c"}}}, "ground_state": {"method": "r²SCAN", "program": "dft", "energy_above_hull_meV_per_atom": 67, "magnetic_order": "none"}, "notes_on_the_results": {"notes": ["At Sn, a coarser mesh of k-points changes the quadrupole splitting by 0.05 mm/s.", "By Löwdin's projections, Sn's valence shell holds 1.43 s and 2.89 p electrons, of which the p orbital along the axis of Vzz holds 1.04 electrons, and the two across it 0.92 each on average. These counts move charge from anions to cations, so they compare only between sites with like neighbours, and to about 0.03 electron. In our tests an imbalance of under 0.2 electron followed the gradient poorly. In a few test crystals an s electron was worth about +3.6 mm/s of shift, and a p electron −0.4."]}, "run_times": {"this_property": ["r²SCAN single point with electric field gradients (8 atoms, 2,662 k-points): 23 s on 16 vCPUs (Intel Xeon).", "r²SCAN single point with electric field gradients (8 atoms, 1,377 k-points): 22 s on 4 vCPUs (AMD EPYC).", "r²SCAN single point (8 atoms, 637 k-points): 39 s on 4 vCPUs (Intel Xeon).", "Together these used 10 vCPU-minutes."]}}